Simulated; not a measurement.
{"formula": "BaSc2Si3O10", "space_group": "P2_1/m", "property": "point defect", "of": {"defect": "Zr on Sc's site"}, "method": {"name": "r²SCAN supercell at one k-point, searched from several starting structures in PBEsol, relaxed in VASP, given its energies by single points in our DFT code, corrected for its size, and set against HSE06's band edges", "program": "VASP 6.6.1 for the supercells' structures, with our DFT code for their energies, our DFT code for the band edges and the permittivity, and pydefect 0.10.1 for the correction", "known_error": "Twenty donors' levels were 0.15 eV from measured ones on average, but the seven deeper than 0.1 eV were 0.4 off and the worst 1.4; formation energies were 0.5 eV off for Schottky and Frenkel pairs, nearly all in halides, and a like calculation of neutral oxygen vacancies was 0.8 eV off. All those tests but the oxygen vacancies' had VASP's energies for the supercells, and not our DFT code's. The cells weren't relaxed again in our DFT code, which would usually change the energies only slightly. A capture's relaxation and emission peak are more sensitive to that."}, "notes": ["Charges from +1 to −1 were calculated, in a supercell of 96 atoms whose images lie 9.6 Å apart. There, at one mean-value k-point, away from Γ, VASP relaxed eleven defect structures with PBEsol, and then, with r²SCAN, the best at each charge that the defect held. A relaxation stops, often at its first step in the second functional, once it is predicted to gain under 4 meV more in the first or 8 meV in the second, and that gain is counted. One that runs out of steps may have up to 50 meV left. The size correction (after Kumagai and Oba) uses a static permittivity of 9.6 to 10.5 by axis.", "Where Zr has a partly filled d or f shell, its levels are less sure, since r²SCAN misplaces such a shell.", "The remaining notes are on the crystal's structure and ground state.", "The gap in r²SCAN is typically 20 to 30% too narrow, by our tests."], "caution": "Some of these results are doubtful; see the notes after them.", "values": {"host_band_gap_eV": 6.84, "stable_charges": [1, 0, -1], "transition_levels": [{"charges": "+1/0", "above_valence_band_eV": 5.43, "below_conduction_band_eV": 1.41}, {"charges": "0/-1", "above_valence_band_eV": 6.17, "below_conduction_band_eV": 0.67}], "formation_energy_with_fermi_level_at_valence_band_top_eV": {"+1": -3.91, "0": 1.52, "-1": 7.69}, "formation_energy_with_fermi_level_in_mid_gap_eV": -0.49, "growth_for_these_energies": {"favours_the_defect": "most", "chemical_potentials_from_elements_at_0_K_eV": {"Zr": -1.95, "Sc": -2.76}, "in_equilibrium_with": ["solid ZrSi from the Materials Project", "solid ZrSiO₄ from the Materials Project", "solid BaZrSi₂O₇ (structure by analogy)"]}, "unpaired_electrons": {"+1": 0, "0": 1, "-1": 0}, "capture_of_a_carrier": {"charge_before": 0, "captures": "hole", "zero_phonon_line_eV": 5.43, "relaxation_energy_eV": 1.23, "mean_phonon_energy_meV": 70, "huang_rhys_factor": null, "classical_barrier_to_nonradiative_capture_eV": null, "emission_peak_if_radiative_eV": 4.2, "emission_width_at_300_K_eV": 0.74}}, "structure": {"cell": {"a": 5.281, "b": 11.948, "c": 6.602, "beta": 107.19}, "sites": [["Ba", "2e", 0.2396, 0.25, 0.4758], ["Sc", "4f", 0.1518, 0.6018, 0.1777], ["Si", "2e", 0.427, 0.25, 0.0121], ["Si", "4f", 0.3028, 0.5537, 0.7104], ["O", "2e", 0.1238, 0.25, 0.8614], ["O", "2e", 0.6539, 0.25, 0.8928], ["O", "4f", 0.102, 0.5424, 0.8577], ["O", "4f", 0.1482, 0.6116, 0.4865], ["O", "4f", 0.4566, 0.0608, 0.6989], ["O", "4f", 0.4587, 0.1424, 0.1686]], "relaxed_in": "r²SCAN", "starting_structure": "a measured one from the Crystallography Open Database"}, "ground_state": {"method": "r²SCAN", "program": "our DFT code", "energy_above_hull_meV_per_atom": 0, "magnetic_order": "none"}, "notes_on_the_results": {"notes": ["Aligned by the mean electrostatic potential, HSE06's valence-band top lies 0.78 eV below r²SCAN's, and its conduction-band bottom 0.59 eV above r²SCAN's, whose gap is 5.46 eV with the supercell's settings. Unless it is said below, a deep level stays put while those edges move, so its depth changes by that edge's shift.", "The formation energies and levels are from single points in our DFT code with r²SCAN, at the same k-point, on the structures that VASP relaxed: the perfect cell's and the defect's at charges of +1, 0 and −1. The elements' energies are our DFT code's too, as the chemical potentials are. The structures, the spins, the orbitals that decide which states count and the relaxation that follows a capture are VASP's. So are r²SCAN's own gap and band edges above, and the energy by which the perfect crystal traps a carrier, which therefore compares only roughly with the energies here.", "At a charge of +1, it has 6 O at 2.04 to 2.19 Å, where Sc had 6 O at 2.05 to 2.26 Å. At a charge of 0, with one unpaired electron and 59% of the atoms' spin on one Zr, it has 6 O at 2.06 to 2.23 Å, where Sc had 6 O at 2.05 to 2.26 Å. At a charge of −1, it has 6 O at 2.06 to 2.34 Å, where Sc had 6 O at 2.05 to 2.26 Å.", "At a charge of 0 the defect can capture a hole from the valence-band top, which frees 5.43 eV. The atoms then move, by 2.8 amu^½ Å in mass-weighted distance, and give 1.23 eV to phonons, so the emission peaks at 4.20 eV. Of that relaxation, 0.35 eV is the correction for the cell's size, mostly for the ions' polarisation beyond it. The motion and its forces are only those within the cell. By the forces that set off that motion, the phonons' mean energy is 70 meV. That makes the band 0.69 eV wide at half its height in the cold, and 0.74 eV at 300 K. The classical barrier to capture and the Huang–Rhys factor are too sensitive to the small forces that were left on the initial structure to be given. Any error in HSE06's gap passes into these energies. Stiff modes rule the phonons' mean energy, so a Huang–Rhys factor made from it would be a lower bound. This isn't the light of a transition within Zr's own d or f shells, which wasn't calculated. The hole is taken from its band's edge, though by this method it first traps itself in this crystal, by 0.95 eV, which would lower the zero-phonon line by as much. In our tests in GaN, this method's emission peaks were 0.15 to 0.9 eV too low.", "O₂ is taken as no richer than at 1000 K and 1 bar, and all else is at 0 K. With the Fermi level less than 3.91 eV above the valence-band top its energy is below zero, so it would form until it had pushed the Fermi level back.", "By this method, the last electron at a charge of −1 is bound hardly more deeply, if at all, than one that traps itself in the perfect crystal, which gains 0.98 eV with its self-interaction avoided. So it may belong or pass to the host, and that charge may not be stable. Each charge's spin was chosen at a k-point that splits degenerate levels, and in PBEsol unless another came close there, so a higher one may be the true one. Only the nearest neighbours are listed, so longer bonds may be left out. HSE06 often makes so wide a gap too narrow, by a few tenths of an eV or, in the widest, by over 2 eV, so levels may lie further from one edge or both than is given, and one just inside the true gap may be missed. The edges' error also passes into the formation energies of charged states, and of those with a shallow or localised carrier."]}, "run_times": {"this_property": ["Our DFT code, r²SCAN single point (32 atoms, 24 k-points): 22 s on 4 vCPUs (AMD EPYC).", "Our DFT code, HSE06 single point with band energies (32 atoms, 12 k-points, bands at 3 k-points): 1.8 min on 16 vCPUs (AMD EPYC).", "Our DFT code, r²SCAN single point with band energies (32 atoms, 48 k-points, bands at 4 k-points): 25 s on 16 vCPUs (AMD EPYC).", "Our DFT code, r²SCAN DFPT Γ-point phonons, permittivity and Born charges with their ground state (32 atoms, 24 k-points, further k-points of its own for the field's response): 81 s on 16 vCPUs (AMD EPYC).", "pydefect, finite-size charge corrections, 12 runs: 2 to 4 s each on 4 vCPUs (Intel Xeon), summing to 29 s.", "Our DFT code, r²SCAN single point, 4 runs (96 atoms, 1 k-point): from 32 s to 2.9 min (spin-polarised) on 4 vCPUs (Intel Xeon), summing to 5.7 min.", "Its runs, timed or not, include those on the perfect crystal, and any on an element, but not those behind its hull of competing phases."]}}